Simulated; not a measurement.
{"formula": "La5Y", "space_group": "P4/mmm", "property": "Bader charges", "method": {"name": "r²SCAN, with Bader's analysis of the density", "program": "our DFT code", "known_error": "In our tests on over 100 crystals, our DFT code's and VASP's mean charges of an element differed by 0.01 e in the median, and by about 0.3 e at most, in perchlorates, where our DFT code's match a calculation with all the electrons."}, "notes": ["A Bader charge is not an oxidation state: in a salt it's usually smaller, and in an alloy it also counts how the atoms share the space.", "Our own script averages the atoms' charges, and gives any maximum of the density on a bond between two like atoms of a non-metal or metalloid to those atoms.", "The remaining notes are on the crystal's structure and ground state.", "r²SCAN can give a metal moments that are too large, or that the real one lacks, and can choose the wrong order."], "caution": "Some of these results are doubtful; see the notes after them.", "structure": {"cell": {"a": 3.77, "c": 15.917}, "sites": [["La", "1a", 0, 0, 0], ["La", "2g", 0, 0, 0.3347], ["La", "2h", 0.5, 0.5, 0.1687], ["Y", "1d", 0.5, 0.5, 0.5]], "relaxed_in": "r²SCAN", "starting_structure": "a calculated one from the Alexandria database"}, "values": {"mean_charges_e": null}, "ground_state": {"method": "r²SCAN", "program": "our DFT code", "energy_above_hull_meV_per_atom": 0, "magnetic_order": "antiferromagnetic"}, "notes_on_the_results": {"notes": ["A run for this analysis departs from the ground state's: the energy differs by over 25 meV per atom and a moment differs by 0.63 μB. So one of the two isn't converged, or they are in different states. For that reason its figures, which follow, don't count as the crystal's values.", "Bader charges, in e, as each element's mean: La +0.01 and Y −0.02.", "The atoms' regions have mean volumes, in Å³, of: La 38.0 and Y 36.3."]}, "run_times": {"this_property": ["Our DFT code, r²SCAN single point with Bader charges, 2 runs (24 atoms, 98 k-points, spin-polarised): 2.8 to 7.9 min each on 16 vCPUs."]}}